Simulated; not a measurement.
{"formula": "Fe2NbS3", "space_group": "P2_1/m", "property": "plasma frequency and Fermi velocity", "method": {"name": "r²SCAN+rVV10", "program": "The DFT code and BoltzTraP2 26.3.1", "known_error": "In our tests on 28 metals, its plasma frequencies missed the measured ones by 13% in the median and were mostly too high, most of all in the magnets Fe and FeSn, at 1.7 and 2.6 times the measured."}, "notes": ["BoltzTraP2 interpolated the bands from 1909 irreducible k-points. The sums over the Fermi surface are at 300 K, without spin–orbit coupling. The plasma frequency is Drude's, unscreened. All electrons are taken to have one mean free path λ, which isn't calculated. Correlations that make electrons heavier are left out.", "These are the figures of the magnetic order that is given, and can change much with that order.", "The remaining notes are on the crystal's structure and ground state.", "Without a U, r²SCAN+rVV10 can turn an insulating sulfide or selenide with moments into a metal, as r²SCAN did GaV₄S₈ in our tests, though most such metals had no gap in HSE06 either.", "r²SCAN+rVV10 can give a metal moments that are too large, or that the real one lacks, and can choose the wrong order.", "r²SCAN puts the magnetic metals Cr, Fe and Co too low in energy beside many of their compounds, so this crystal's energy above the hull may be too high."], "caution": "Some of these results are doubtful; see the notes after them.", "values": {"plasma_frequency_eV": 0.98, "rms_fermi_velocity_1e5_m_per_s": 1.94, "resistivity_times_mean_free_path_1e-16_ohm_m2": 109, "lowest_plasma_frequency_eV": 0.4, "highest_plasma_frequency_eV": 1.46, "resistivity_times_mean_free_path_along_best_axis_1e-16_ohm_m2": 54.2, "resistivity_times_mean_free_path_along_worst_axis_1e-16_ohm_m2": 495, "spin_polarisation_of_current_percent": -8}, "structure": {"cell": {"a": 6.893, "b": 3.415, "c": 9.469, "beta": 99.58}, "sites": [["Fe", "2e", 0.0556, 0.25, 0.4281], ["Fe", "2e", 0.5965, 0.25, 0.085], ["Nb", "2e", 0.2574, 0.25, 0.7092], ["S", "2e", 0.5902, 0.25, 0.8369], ["S", "2e", 0.7177, 0.25, 0.4899], ["S", "2e", 0.9278, 0.25, 0.1793]], "relaxed_in": "r²SCAN+rVV10", "starting_structure": "a guess, made by putting other elements into a known structure and scaling its cell"}, "ground_state": {"method": "r²SCAN+rVV10", "program": "dft", "energy_above_hull_meV_per_atom": 154, "magnetic_order": "ferrimagnetic", "kind_of_order_is_decided_in_this_method": false}, "notes_on_the_results": {"notes": ["The plasma frequency is 1.46 eV along b, 0.76 at 2° from [101] and 0.40 at 16° from [10−1], with a root mean square of 0.98.", "The resistivity times λ is 54.2 × 10⁻¹⁶ Ω m² along b, 143 at 6° from [101] and 495 at 12° from [10−1], with a harmonic mean of 109.", "The mean plasma frequency is 0.66 eV for the majority spin and 0.72 eV for the minority spin, which add in squares. In these sums the two spins have 0.05 and 0.12 states per eV and atom, with root-mean-square velocities of 2.39 and 1.71 × 10⁵ m/s. With one relaxation time, the current's spin polarisation is 8%, in favour of the minority spin.", "In this method it has few carriers, whose number rests on a slight overlap of the bands, so these figures are only rough.", "The remaining notes are on the crystal's structure and ground state.", "The magnetic order is undecided, since the lowest states are too close to rank with confidence."]}, "run_times": {"this_property": ["r²SCAN+rVV10 single point with band energies, 11 runs (12 atoms, 432 k-points, spin-polarised): from 21 s (bands at 356 k-points) to 50 s (bands at 477 k-points) on 16 vCPUs (AMD EPYC), summing to 6.8 min.", "BoltzTraP2, band interpolation and Boltzmann transport, 4 runs (12 atoms): from 2 s (7 bands, 99 irreducible k-points) to 16 s (7 bands, 1,909 irreducible k-points) on 4 vCPUs (AMD EPYC), summing to 25 s.", "Together these used 1.8 vCPU-hours."]}}